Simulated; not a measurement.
{"formula": "SrY2S3", "space_group": "Immm", "property": "electric field gradients and quadrupole couplings", "method": {"name": "r²SCAN", "program": "dft", "known_error": "In our tests on 74 crystals, 83 quadrupole couplings of various elements lay typically 10% from the measured ones, and within 25% four times in five, though small ones can be far off."}, "notes": ["The gradients are for atoms at rest. Vzz is the tensor's principal value of largest size. A coupling is the size of eQVzz/h, for the isotope's tabulated quadrupole moment Q (Stone, IAEA, INDC(NDS)-0833, 2021). A site's number counts its element's sites in the structure's order."], "caution": "Some of these results are doubtful; see the notes after them.", "structure": {"cell": {"a": 3.991, "b": 5.69, "c": 12.041}, "sites": [["Sr", "2a", 0, 0, 0], ["Y", "4i", 0, 0, 0.3381], ["S", "2d", 0.5, 0, 0.5], ["S", "4j", 0.5, 0, 0.1769]], "relaxed_in": "r²SCAN", "starting_structure": "a calculated one from the Alexandria database"}, "values": {"sites": {"Sr": {"Vzz_1e21_V_per_m2": -2.92, "asymmetry": 0.5, "isotope": "87Sr", "quadrupole_coupling_size_MHz": 21.6, "highest_NQR_line_MHz": 3.52}, "Y": {"Vzz_1e21_V_per_m2": 2.77, "asymmetry": 0.01}, "S1": {"Vzz_1e21_V_per_m2": -2.73, "asymmetry": 0.2, "Vzz_axis": "along b (towards a neighbouring Sr)", "isotope": "33S", "quadrupole_coupling_size_MHz": 4.57, "highest_NQR_line_MHz": 2.3}, "S2": {"Vzz_1e21_V_per_m2": 1.77, "asymmetry": 0.01, "Vzz_axis": "along b (towards a neighbouring Y)", "isotope": "33S", "quadrupole_coupling_size_MHz": 2.97, "highest_NQR_line_MHz": 1.48}}}, "ground_state": {"method": "r²SCAN", "program": "dft", "energy_above_hull_meV_per_atom": 50, "magnetic_order": "none"}, "notes_on_the_results": {"notes": ["By Löwdin's projections, S1's p orbital along the axis of Vzz holds 1.61 electrons, and the two across it 1.56 each on average; S2's p orbital along the axis of Vzz holds 1.57 electrons, and the two across it 1.60 each on average. These counts move charge from anions to cations, so they compare only between sites with like neighbours, and to about 0.03 electron. In our tests an imbalance of under 0.2 electron followed the gradient poorly.", "At Sr and Y, a coarser mesh of k-points may change the gradient by up to a quarter, or by 0.04 × 10²¹ V/m² where it is small.", "The remaining notes are on the crystal's structure and ground state.", "Another structure of this formula, one from OQMD in space group P-3m1, lies 36 meV per atom below the crystal."]}, "run_times": {"this_property": ["r²SCAN single point with electric field gradients, 2 runs (6 atoms): 7 s (1,536 k-points) and 19 s (3,000 k-points) on 16 vCPUs (Intel Xeon).", "r²SCAN single point (6 atoms, 648 k-points): 29 s on 4 vCPUs (Intel Xeon).", "Together these used 8.9 vCPU-minutes."]}}